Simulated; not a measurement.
{"formula": "SrTeSe2", "space_group": "Pm", "property": "refractive index and optical absorption", "method": {"name": "r²SCAN+rVV10 by independent particles, moved to HSE06's gap, without excitons, local fields, phonons or spin–orbit coupling", "program": "dft", "known_error": "In our tests on 54 crystals with direct gaps over 1.2 eV, it missed the refractive index measured below the gap by 3% on average, while Abbe numbers were about a quarter too high, and absorption near the edge was often only half the measured."}, "notes": ["Local fields, which are strong in a molecule or a molecular ion, would lower the index most along its bonds, and can halve the birefringence. If p, d or f levels of Te form a band edge, spin–orbit coupling mixes them, which can brighten a weak or forbidden transition, though not one that parity forbids.", "The onsets share the error of HSE06's gap. In our tests on 150 semiconductors to which it gave 1 to 4 eV, HSE06 missed the measured gap by 0.3 eV on average, and was up to about 1 eV too narrow in ionic ones.", "Coordinates of k are in the reciprocal axes of the conventional cell.", "The remaining notes are on the crystal's structure and ground state.", "Without spin–orbit coupling, a narrow gap in r²SCAN+rVV10 of a compound of Sb, Te, Hg or Tl can be too wide as well as too narrow."], "caution": "Some of these results are doubtful; see the notes after them.", "values": {"refractive_index_at_long_wavelengths": 3.02, "electronic_permittivity": 9.09, "refractive_index_at_589_nm": 3.63, "refractive_index_at_589_nm_by_polarisation": {"at 31° from c": 2.89, "at 37° from a": 3.59, "along b": 4.27}, "birefringence_at_long_wavelengths": 0.76, "birefringence_at_589_nm": 1.384, "abbe_number": null, "onset_of_direct_absorption_at_1_per_μm_eV": 1.5, "onset_above_band_gap_eV": 0.08, "onset_of_direct_absorption_at_10_per_μm_eV": 2.06, "direct_absorption_at_589_nm_per_μm": 11, "efficiency_of_an_ideal_solar_cell_0.5_μm_thick_by_direct_absorption_percent": 29.6}, "structure": {"cell": {"a": 4.335, "b": 7.756, "c": 7.356, "beta": 95.55}, "sites": [["Sr", "1a", 0, 0, 0], ["Sr", "1b", 0.0486, 0.5, 0.321], ["Te", "1a", 0.4079, 0, 0.6142], ["Te", "1b", 0.3525, 0.5, 0.9188], ["Se", "2c", 0.0202, 0.2508, 0.6583], ["Se", "2c", 0.5306, 0.2515, 0.1631]], "relaxed_in": "r²SCAN+rVV10", "starting_structure": "a calculated one from the Alexandria database"}, "ground_state": {"method": "r²SCAN+rVV10", "program": "dft", "energy_above_hull_meV_per_atom": 62, "magnetic_order": "none"}, "notes_on_the_results": {"notes": ["Every transition is moved up by 0.39 eV, which makes the least direct gap 1.49 eV, as in HSE06. The band gap in HSE06 is 1.42 eV, and without phonons nothing is absorbed between the two.", "The transition across r²SCAN+rVV10's least direct gap, at a point near k = (0, 0.13, 0), is weak: its Kane energy 2|p|²/m is 0.15 eV, as a mean over polarisations. The first transition at that point whose mean Kane energy is 1 eV or more lies 0.97 eV higher.", "The polarisations' onsets lie close together: their spread, from where one reaches 1 per μm to where all do, is 0.02 eV.", "Up to 8 eV, the mean ε₂, smoothed by 0.1 eV, has peaks of 16 at 3.2 eV and 6.7 at 6.4 eV.", "Light of 589 nm lies above the direct gap, so the index there is the real part of a complex one, which we haven't tested and which can change fast with the wavelength. The mean index rises by 0.1495 from 656 to 486 nm, for an Abbe number of 17.6, which doesn't count, since the crystal absorbs at or near those wavelengths.", "Sunlight (AM1.5G) offers 32.2 mA/cm² above the band gap of 1.42 eV, of which a film 500 nm thick on a mirror, with no reflection at its front, absorbs 28.8 by direct transitions. With only the radiative loss of a perfect absorber with that gap, a film's efficiency would be 29.6%.", "Spin–orbit coupling, which is left out, narrows the band gap by 0.09 eV, but hardly changes the least direct one.", "The remaining notes are on the crystal's structure and ground state.", "The crystal's relaxation moved far from the starting structure.", "The crystal's relaxation began in space group P1 with 8 atoms in the primitive cell, and ended within 0.03 Å of the higher symmetry of space group Pm."]}, "run_times": {"this_property": ["HSE06 single point with band energies (8 atoms, 64 k-points, bands at 7 k-points): 47 s on 16 vCPUs (Intel Xeon).", "r²SCAN+rVV10 single point with independent-particle optics, 2 runs (8 atoms, 144 k-points): 35 s (1 k-point for the optics, 24 empty bands) and 6.4 min (54 empty bands, k·p interpolation between the k-points) on 16 vCPUs (Intel Xeon).", "Together these used 2.1 vCPU-hours."]}}